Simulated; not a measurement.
{"formula": "Lu3Al5O12", "space_group": "Ia-3d", "property": "surface energy and band edges", "of": {"face": "(1 1 0)", "terminations": ["O, with LuAlO at 0.47 Å and O at 0.82 Å beneath it as cut", "O, with O at 0.88 Å beneath it as cut"]}, "method": {"name": "r²SCAN on a slab", "program": "dft"}, "notes": ["The cut isn't flat, but goes round some atoms.", "The cut breaks 12.0 Lu–O (2.28 to 2.40 Å) and 8.0 Al–O (1.76 to 1.92 Å) bonds per nm², for the two new faces together.", "The slab's two sides differ, so its energy and stress are their means, and any pair of numbers is in the order of the terminations.", "The slab is bare and stoichiometric. A learned potential (PET-OMat) chose its cut.", "The remaining notes are on the crystal's structure and ground state.", "The gap in r²SCAN is typically 20 to 30% too narrow, by our tests."], "caution": "Some of these results are doubtful; see the notes after them.", "values": {"mean_surface_energy_J_per_m2": null, "ionisation_energy_eV": null, "electron_affinity_eV": null}, "structure": {"cell": {"a": 11.898}, "sites": [["Lu", "24c", 0.125, 0, 0.25], ["Al", "16a", 0, 0, 0], ["Al", "24d", 0.375, 0, 0.25], ["O", "96h", 0.0298, 0.0522, 0.6495]], "relaxed_in": "r²SCAN", "starting_structure": "a calculated one from the Materials Project", "slab": {"atoms": 240, "thickness_A": 25.2, "surface_cell": {"a": 10.3, "b": 10.3, "gamma": 109.5}}}, "ground_state": {"method": "r²SCAN", "program": "dft", "energy_above_hull_meV_per_atom": 0, "magnetic_order": "none"}, "notes_on_the_results": {"notes": ["As cut, the slab has an electric field inside, from a polar cut or from charge that passes between its sides, and it wasn't relaxed. Another termination of this face needn't have one. Such a field tilts a slab's levels, and makes its energy depend on its thickness. So its figures are unreliable, and none is given as a value."], "on_the_method": {"known_error": "None applies, since it gives no value."}}, "run_times": {"this_property": ["The learned potential PET-OMat, first guess at the structure, which DFT may not use (80 atoms): 11 s on 4 vCPUs (AMD EPYC).", "The learned potential PET-OMat, screening and relaxations of candidate slabs, 4 runs: from 9 s (at most 128 atoms) to 7.3 min (at most 200 atoms, 2 faces) on 16 vCPUs, summing to 12 min.", "r²SCAN single point, 11 runs: from 50 s (160 atoms, 4 k-points, cell with vacuum) to 14 min (240 atoms, 36 k-points, cell with vacuum) on 16 vCPUs (AMD EPYC), summing to 46 min.", "r²SCAN single point (240 atoms, 36 k-points, cell with vacuum): 22 min on 32 vCPUs (Intel Xeon).", "r²SCAN single point, 4 runs: from 28 s (80 atoms, 12 k-points) to 9.1 min (80 atoms, 275 k-points) on 4 vCPUs (AMD EPYC), summing to 13 min.", "r²SCAN relaxation in a fixed cell (160 atoms, 4 k-points, cell with vacuum, 13 steps): 3.8 min on 16 vCPUs (AMD EPYC).", "r²SCAN relaxation in a fixed cell, 3 runs (4 k-points, cell with vacuum): from 94 s (160 atoms, 7 steps) to 3.7 min (240 atoms, 7 steps) on 16 vCPUs (AMD EPYC), summing to 8.0 min.", "r²SCAN single point with band energies, 2 runs (240 atoms, 4 k-points, bands at 14 k-points, cell with vacuum): 7.6 to 8.9 min each on 16 vCPUs (AMD EPYC).", "r²SCAN single point with band energies (80 atoms, 2×2×2 k-mesh, bands at 1 k-point): 22 s on 4 vCPUs (AMD EPYC).", "HSE06 single point (80 atoms, 2×2×2 k-mesh): 35 s on 16 vCPUs (AMD EPYC).", "HSE06 single point, 2 runs (160 atoms, 4 k-points, cell with vacuum): 9.2 to 9.8 min each on 16 vCPUs (AMD EPYC).", "Together these used 41 vCPU-hours.", "These runs were for 4 cuts of its faces together."]}}